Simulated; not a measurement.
{"formula": "Ba5SnBi2", "space_group": "Pnma", "property": "orbital make-up of the electronic states", "method": {"name": "r²SCAN+rVV10, with Löwdin's projections of the states", "program": "our DFT code", "known_error": "In our tests on 61 crystals, our DFT code and VASP agreed within 0.05 eV on a centre and 1 point on a share nine times in ten, but another choice of orbitals often changes a share by 10 to 60% of itself, and typically moves a centre by 0.1 eV, or by 0.3 for an early metal's d and 0.7 for a metal's p."}, "notes": ["Our DFT code projects the states on free atoms' orbitals, made orthogonal by Löwdin's method, and our own script averages over energy, so counts and shares are approximate.", "A shell's centre is the mean energy of the middle 80% of its filled states, over all its element's atoms, and its marks are the means around their 10% and 90% points. Its count includes its share of the bonds, so a formally empty shell has one too.", "Energies are from the valence-band top, and states are counted down to −17 eV. A shell may have gaps between its marks, so its centre is a mean and needn't be a level. Weight in a distant band can pull a mark far out, and the centre too.", "The shares of the highest filled and the lowest empty state are means over any states that are degenerate with them. Those within 0.3 eV can differ, since a flatter band nearby can outweigh that state.", "The rest of the states lies in shells that aren't named, such as most elements' outer s, or in no orbital, as between the atoms. Most metals' empty p shells aren't projected on, so their neighbours' counts and shares take in part of that weight.", "The empty d shell of Ba is projected on for the shares, and not for the counts.", "The d shell of Ba is wide enough to take in part of the neighbours' states, so its weight in the filled states can be too high.", "These states are calculated without spin–orbit coupling, which would split Ba 5p, Bi 6p and Sn 5p.", "The remaining notes are on the crystal's structure and ground state.", "Without spin–orbit coupling, the gap in r²SCAN+rVV10 of a compound of Pb, Bi or Po can be far wider than the real one, as it is in PbTe and Bi₂Te₃.", "With spin–orbit coupling a gap in r²SCAN+rVV10 is usually too narrow, so it needn't be nearer the real one than the gap without."], "caution": "The crystal's structure or ground state is in some doubt; see the notes after the results.", "structure": {"cell": {"a": 14.362, "b": 10.74, "c": 9.093}, "sites": [["Ba", "4c", 0.0015, 0.25, 0.0479], ["Ba", "4c", 0.2215, 0.25, 0.3196], ["Ba", "4c", 0.2969, 0.25, 0.8409], ["Ba", "8d", 0.0805, 0.0284, 0.6837], ["Sn", "4c", 0.4883, 0.25, 0.0598], ["Bi", "8d", 0.1688, 0.506, 0.0588]], "relaxed_in": "r²SCAN+rVV10", "starting_structure": "a guess, made by putting other elements into another crystal's structure, and relaxing or resizing it with learned potentials"}, "values": {"filled_shells": {"Ba 5p": {"electrons_per_atom": 6.0, "centre_eV": -13.76, "lower_mark_eV": -14.1, "upper_mark_eV": -13.5}, "Sn 5s": {"electrons_per_atom": 1.7, "centre_eV": -5.96, "lower_mark_eV": -6.3, "upper_mark_eV": -5.7}, "Sn 5p": {"electrons_per_atom": 4.4, "centre_eV": -0.51, "lower_mark_eV": -2.3, "upper_mark_eV": -0.1}, "Bi 6s": {"electrons_per_atom": 1.9, "centre_eV": -9.55, "lower_mark_eV": -9.7, "upper_mark_eV": -9.5}, "Bi 6p": {"electrons_per_atom": 4.9, "centre_eV": -1.07, "lower_mark_eV": -1.8, "upper_mark_eV": -0.4}}, "shares_within_0.3_eV_of_the_valence_band_top_percent": {"Sn 5p": 42, "Ba 5d": 32, "Bi 6p": 20, "the rest": 7}, "shares_within_0.3_eV_of_the_conduction_band_bottom_percent": {"Ba 5d": 72, "Sn 5p": 6, "Bi 6p": 3, "Sn 5s": 2, "the rest": 16}, "shares_of_the_highest_filled_state_percent": {"Sn 5p": 53, "Bi 6p": 19, "Ba 5d": 19, "Sn 5s": 1, "the rest": 8}, "shares_of_the_lowest_empty_state_percent": {"Ba 5d": 80, "Sn 5p": 6, "Bi 6p": 2, "the rest": 13}}, "ground_state": {"method": "r²SCAN+rVV10", "program": "our DFT code", "energy_above_hull_meV_per_atom": 9, "magnetic_order": "none"}, "notes_on_the_results": {"notes": ["The highest energy at which Ba 5p holds most of the states is −13.45 eV, and the next band begins 3.65 eV above that.", "The remaining notes are on the crystal's structure and ground state.", "The ground state's band edges weren't searched for again with spin–orbit coupling, so its gap with that may be too wide."]}, "run_times": {"this_property": ["Our DFT code, r²SCAN+rVV10 single point with density of states, 2 runs (32 atoms, 36 k-points, 144-point k-mesh for the density of states): 4.8 to 5.4 min each on 16 vCPUs (AMD EPYC).", "Of these, the runs added for the analysis of the shells (methods run: r²SCAN+rVV10) used 87 vCPU-minutes.", "Of these, the runs added for the analysis of the band edges (methods run: r²SCAN+rVV10) used 77 vCPU-minutes.", "A calculation may also rest on runs that weren't added for it."]}}